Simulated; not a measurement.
{"formula": "Ce3Pd20Si6", "space_group": "Fm-3m", "property": "Bader charges", "method": {"name": "r²SCAN, with Bader's analysis of the density", "program": "our DFT code", "known_error": "In our tests on over 100 crystals, our DFT code's and VASP's mean charges of an element differed by 0.01 e in the median, and by about 0.3 e at most, in perchlorates, where our DFT code's match a calculation with all the electrons."}, "notes": ["Sites are numbered by element in the order of the structure's list, and are given only where an element's atoms differ by 0.05 e or more.", "A Bader charge is not an oxidation state: in a salt it's usually smaller, and in an alloy it also counts how the atoms share the space.", "Our own script averages the atoms' charges, and gives any maximum of the density on a bond between two like atoms of a non-metal or metalloid to those atoms.", "The remaining notes are on the crystal's structure and ground state.", "r²SCAN leaves the 4f electron of trivalent Ce at the Fermi level, which can make an insulator a metal. A partly filled 4f shell has several states in r²SCAN, and a calculation can end in one that is up to 0.1 eV per atom above the lowest.", "r²SCAN can give a metal moments that are too large, or that the real one lacks, and can choose the wrong order."], "caution": "Some of these results are doubtful; see the notes after them.", "structure": {"cell": {"a": 12.306}, "sites": [["Ce", "4a", 0, 0, 0], ["Ce", "8c", 0.25, 0.25, 0.25], ["Pd", "32f", 0.385, 0.385, 0.385], ["Pd", "48h", 0, 0.1733, 0.1733], ["Si", "24e", 0.2673, 0, 0]], "relaxed_in": "r²SCAN", "starting_structure": "a calculated one from the Materials Project"}, "values": {"mean_charges_e": null}, "ground_state": {"method": "r²SCAN", "program": "our DFT code", "energy_above_hull_meV_per_atom": 0, "magnetic_order": "antiferromagnetic"}, "notes_on_the_results": {"notes": ["A run for this analysis departs from the ground state's: a moment differs by 1.22 μB. So one of the two isn't converged, or they are in different states. For that reason its figures, which follow, don't count as the crystal's values.", "Bader charges, in e, as each element's mean: Ce +1.64, Pd −0.49 and Si +0.81.", "Where an element's atoms differ, their charges by site are: Pd1 −0.43 and Pd2 −0.52.", "The atoms' regions have mean volumes, in Å³, of: Ce 18.4, Pd 17.5 and Si 10.2.", "The remaining notes are on the crystal's structure and ground state.", "Learned potentials relaxed some other structures of this formula and put them higher, and DFT didn't calculate them, so one may still be lower."]}, "run_times": {"this_property": ["Our DFT code, r²SCAN single point with Bader charges (58 atoms, 108 k-points, spin-polarised): 65 min on 32 vCPUs (Intel Xeon)."]}}